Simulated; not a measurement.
{"formula": "C15H13N3O2", "space_group": "Pc", "property": "electric field gradients and quadrupole couplings", "method": {"name": "r²SCAN+rVV10", "program": "dft", "known_error": "In our tests on 74 crystals, 83 quadrupole couplings of various elements lay typically 10% from the measured ones, and within 25% four times in five, though small ones can be far off."}, "notes": ["The gradients are for atoms at rest. Vzz is the tensor's principal value of largest size. A coupling is the size of eQVzz/h, for the isotope's tabulated quadrupole moment Q (Stone, IAEA, INDC(NDS)-0833, 2021). A site's number counts its element's sites in the structure's order.", "Our tests had no ²H, and no ¹⁴N in a molecule. Where water or a CH₃, NH₃ or NH₄ group turns, a measured coupling is an average, and can be far smaller."], "caution": "Some of these results are doubtful; see the notes after them.", "structure": {"cell": {"a": 6.198, "b": 12.21, "c": 8.352, "beta": 93.42}, "sites": [["C", "2a", 0, 0.0006, 0], ["C", "2a", 0.0114, 0.444, 0.1162], ["C", "2a", 0.0404, 0.17, 0.8506], ["C", "2a", 0.1113, 0.0644, 0.8926], ["C", "2a", 0.2074, 0.4167, 0.065], ["C", "2a", 0.3045, 0.3135, 0.1046], ["C", "2a", 0.5599, 0.3538, 0.6195], ["C", "2a", 0.6321, 0.2698, 0.5236], ["C", "2a", 0.6868, 0.4459, 0.6496], ["C", "2a", 0.7452, 0.148, 0.0225], ["C", "2a", 0.8195, 0.0421, 0.0658], ["C", "2a", 0.835, 0.2783, 0.4609], ["C", "2a", 0.8576, 0.2112, 0.9133], ["C", "2a", 0.8906, 0.456, 0.5859], ["C", "2a", 0.9644, 0.3691, 0.4934], ["H", "2a", 0.0592, 0.0804, 0.5308], ["H", "2a", 0.1222, 0.3741, 0.4443], ["H", "2a", 0.1289, 0.2176, 0.7673], ["H", "2a", 0.2209, 0.2576, 0.1828], ["H", "2a", 0.2973, 0.4708, -0.0098], ["H", "2a", 0.4051, 0.3469, 0.6728], ["H", "2a", 0.4879, 0.1397, 0.1691], ["H", "2a", 0.5336, 0.1976, 0.5005], ["H", "2a", 0.6296, 0.512, 0.7231], ["H", "2a", 0.7308, -0.0064, 0.1487], ["H", "2a", 0.7988, 0.2917, 0.8805], ["H", "2a", 0.8923, 0.2132, 0.3857], ["H", "2a", 0.9298, 0.3838, 0.1867], ["O", "2a", 0.3338, 0.0795, 0.3391], ["O", "2a", 0.3988, 0.0789, 0.7331], ["N", "2a", 0.2914, 0.0199, 0.8188], ["N", "2a", 0.486, 0.2862, 0.0461], ["N", "2a", 0.5642, 0.1868, 0.0873]], "relaxed_in": "r²SCAN+rVV10", "starting_structure": "a measured one from the Crystallography Open Database"}, "values": {"sites": {"C1": {"Vzz_1e21_V_per_m2": 3.25, "asymmetry": 0.28}, "C2": {"Vzz_1e21_V_per_m2": 3.14, "asymmetry": 0.32}, "C3": {"Vzz_1e21_V_per_m2": 3.29, "asymmetry": 0.28}, "C4": {"Vzz_1e21_V_per_m2": 2.63, "asymmetry": 0.85}, "C5": {"Vzz_1e21_V_per_m2": 2.57, "asymmetry": 0.49}, "C6": {"Vzz_1e21_V_per_m2": 2.31, "asymmetry": 0.59}, "C7": {"Vzz_1e21_V_per_m2": 3.01, "asymmetry": 0.16}, "C8": {"Vzz_1e21_V_per_m2": 3.31, "asymmetry": 0.05}, "C9": {"Vzz_1e21_V_per_m2": 3.02, "asymmetry": 0.2}, "C10": {"Vzz_1e21_V_per_m2": -3.04, "asymmetry": 0.72}, "C11": {"Vzz_1e21_V_per_m2": 2.28, "asymmetry": 0.41}, "C12": {"Vzz_1e21_V_per_m2": 2.92, "asymmetry": 0.18}, "C13": {"Vzz_1e21_V_per_m2": 2.37, "asymmetry": 0.49}, "C14": {"Vzz_1e21_V_per_m2": 2.8, "asymmetry": 0.26}, "C15": {"Vzz_1e21_V_per_m2": 2.79, "asymmetry": 0.17}, "H1": {"Vzz_1e21_V_per_m2": 2.88, "asymmetry": 0.03, "isotope": "2H", "quadrupole_coupling_size_MHz": 0.199, "highest_NQR_line_MHz": 0.151}, "H2": {"Vzz_1e21_V_per_m2": 2.87, "asymmetry": 0.07, "isotope": "2H", "quadrupole_coupling_size_MHz": 0.198, "highest_NQR_line_MHz": 0.152}, "H3": {"Vzz_1e21_V_per_m2": 2.9, "asymmetry": 0.04, "isotope": "2H", "quadrupole_coupling_size_MHz": 0.2, "highest_NQR_line_MHz": 0.152}, "H4": {"Vzz_1e21_V_per_m2": 2.63, "asymmetry": 0.09, "isotope": "2H", "quadrupole_coupling_size_MHz": 0.182, "highest_NQR_line_MHz": 0.14}, "H5": {"Vzz_1e21_V_per_m2": 2.84, "asymmetry": 0.06, "isotope": "2H", "quadrupole_coupling_size_MHz": 0.197, "highest_NQR_line_MHz": 0.15}, "H6": {"Vzz_1e21_V_per_m2": 2.9, "asymmetry": 0.06, "isotope": "2H", "quadrupole_coupling_size_MHz": 0.2, "highest_NQR_line_MHz": 0.153}, "H7": {"Vzz_1e21_V_per_m2": 2.83, "asymmetry": 0.23, "isotope": "2H", "quadrupole_coupling_size_MHz": 0.195, "highest_NQR_line_MHz": 0.158}, "H8": {"Vzz_1e21_V_per_m2": 2.81, "asymmetry": 0.06, "isotope": "2H", "quadrupole_coupling_size_MHz": 0.194, "highest_NQR_line_MHz": 0.149}, "H9": {"Vzz_1e21_V_per_m2": 2.85, "asymmetry": 0.07, "isotope": "2H", "quadrupole_coupling_size_MHz": 0.197, "highest_NQR_line_MHz": 0.151}, "H10": {"Vzz_1e21_V_per_m2": 2.75, "asymmetry": 0.09, "isotope": "2H", "quadrupole_coupling_size_MHz": 0.19, "highest_NQR_line_MHz": 0.147}, "H11": {"Vzz_1e21_V_per_m2": 2.89, "asymmetry": 0.06, "isotope": "2H", "quadrupole_coupling_size_MHz": 0.2, "highest_NQR_line_MHz": 0.153}, "H12": {"Vzz_1e21_V_per_m2": 2.86, "asymmetry": 0.05, "isotope": "2H", "quadrupole_coupling_size_MHz": 0.198, "highest_NQR_line_MHz": 0.151}, "H13": {"Vzz_1e21_V_per_m2": 2.8, "asymmetry": 0.08, "isotope": "2H", "quadrupole_coupling_size_MHz": 0.194, "highest_NQR_line_MHz": 0.149}, "O1": {"Vzz_1e21_V_per_m2": 20.0, "asymmetry": 0.99, "isotope": "17O", "quadrupole_coupling_size_MHz": 12.4, "highest_NQR_line_MHz": 3.29}, "O2": {"Vzz_1e21_V_per_m2": -21.2, "asymmetry": 0.83, "isotope": "17O", "quadrupole_coupling_size_MHz": 13.1, "highest_NQR_line_MHz": 3.58}, "N1": {"Vzz_1e21_V_per_m2": -2.19, "asymmetry": 0.83, "Vzz_axis": "at 58° to its shortest bond (to O)", "isotope": "14N", "quadrupole_coupling_size_MHz": 1.08, "highest_NQR_line_MHz": 1.04}, "N2": {"Vzz_1e21_V_per_m2": -10.6, "asymmetry": 0.34, "Vzz_axis": "at 43° to its shortest bond (to C)", "isotope": "14N", "quadrupole_coupling_size_MHz": 5.24, "highest_NQR_line_MHz": 4.38}, "N3": {"Vzz_1e21_V_per_m2": -7.88, "asymmetry": 0.64, "Vzz_axis": "at 89° to the line to its nearest atom, an H", "isotope": "14N", "quadrupole_coupling_size_MHz": 3.89, "highest_NQR_line_MHz": 3.54}}}, "ground_state": {"method": "r²SCAN+rVV10", "program": "dft", "energy_above_hull_meV_per_atom": 326, "magnetic_order": "none"}, "notes_on_the_results": {"notes": ["By Löwdin's projections, N1's p orbital along the axis of Vzz holds 1.13 electrons, and the two across it 1.07 each on average; N2's p orbital along the axis of Vzz holds 1.57 electrons, and the two across it 1.09 each on average; N3's p orbital along the axis of Vzz holds 1.55 electrons, and the two across it 1.18 each on average. These counts move charge from anions to cations, so they compare only between sites with like neighbours, and to about 0.03 electron. In our tests such counts followed large changes of a gradient, but not always those of about 10%.", "Where the asymmetry is near 1, Vzz's sign and axis say little.", "The remaining notes are on the crystal's structure and ground state.", "Its volume ends 8% smaller and its cell's c ends 7% shorter than in the measured structure from which it began. The calculation leaves out thermal and zero-point expansion.", "In our tests on crystals of molecules, so narrow a gap in r²SCAN+rVV10 was typically 25 to 40% narrower than HSE06's, which may itself be too narrow."]}, "run_times": {"this_property": ["r²SCAN+rVV10 single point with electric field gradients (66 atoms, 72 k-points): 17 s on 16 vCPUs (AMD EPYC).", "r²SCAN+rVV10 single point (66 atoms, 72 k-points): 84 s on 16 vCPUs (Intel Xeon).", "Together these used 27 vCPU-minutes."]}}